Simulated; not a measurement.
{"series": "ZnO with n Mg on cation sites, in a cell of 48 formula units, with the dopants in quasi-random arrangement 3, stress-free", "what_changes": "the number n", "about": "These values are gathered from the members' own records, and the series may have further members that aren't given here. A pair of members is compared in the methods that have both. The methods disagree on it if two put it in opposite orders, each by more than any stated margin, and it's otherwise too close to tell if one is within that margin. Signs are counted likewise. A percentage is null where the mean size is within the margin. Agreement between methods doesn't show that they're right.", "quantities": [{"quantity": "the rock salt phase's energy over the wurtzite phase's, in meV per formula unit", "methods_and_checks": ["DFT, from structures that the learned potential PET-MAD proposed. Each semilocal functional has its own relaxations, and any other method is a single point on those of r²SCAN+rVV10. Rock salt's cations are always quasi-random. The nearest checks against measurements follow, for r²SCAN+rVV10. The dopant's share past which rock salt is lower than wurtzite, against where it first appears in films: 33% off on 4 values (mark 25%). This missed our marks. It's 49% against 35 to 40% in AlScN, 37% against 58% in ZnMgO, and 19% against 30% in AlCrN."], "members": [{"member": "n = 0 (Zn48O48)", "r²SCAN+rVV10": 151.7, "r²SCAN": 205.9, "PBEsol": 224.2, "LDA": 216.7, "HSE06": 263.4, "RPA@r²SCAN": 161.8}, {"member": "n = 12 (Zn36Mg12O48)", "r²SCAN+rVV10": 49.5, "r²SCAN": 100.1, "PBEsol": 110.3, "LDA": 91.8, "HSE06": 153.3}, {"member": "n = 24 (Zn24Mg24O48)", "r²SCAN+rVV10": -54.2, "r²SCAN": -7.3, "PBEsol": -3.8, "LDA": -33.2, "HSE06": 40.6}], "agreement": {"margin": 2.0, "all methods": {"on_each_member's_sign": {"agree": 2, "disagree": 1}, "on_each_pair's_order": {"agree": 3, "disagree": 0}}, "r²SCAN against r²SCAN+rVV10": {"on_each_member's_sign": {"agree": 3, "disagree": 0}, "on_each_pair's_order": {"agree": 3, "disagree": 0}, "mean_difference": 50.6, "mean_absolute_difference_as_percent_of_the_mean_size": 59.4, "mean_absolute_difference_in_changes_between_members_as_percent_of_their_mean_size": 3.5}, "PBEsol against r²SCAN+rVV10": {"on_each_member's_sign": {"agree": 3, "disagree": 0}, "on_each_pair's_order": {"agree": 3, "disagree": 0}, "mean_difference": 61.2, "mean_absolute_difference_as_percent_of_the_mean_size": 71.9, "mean_absolute_difference_in_changes_between_members_as_percent_of_their_mean_size": 10.7}, "LDA against r²SCAN+rVV10": {"on_each_member's_sign": {"agree": 3, "disagree": 0}, "on_each_pair's_order": {"agree": 3, "disagree": 0}, "mean_difference": 42.8, "mean_absolute_difference_as_percent_of_the_mean_size": 50.2, "mean_absolute_difference_in_changes_between_members_as_percent_of_their_mean_size": 21.4}, "HSE06 against r²SCAN+rVV10": {"on_each_member's_sign": {"agree": 2, "disagree": 1}, "on_each_pair's_order": {"agree": 3, "disagree": 0}, "mean_difference": 103.0, "mean_absolute_difference_as_percent_of_the_mean_size": 121.5, "mean_absolute_difference_in_changes_between_members_as_percent_of_their_mean_size": 8.2}}}, {"quantity": "the wurtzite phase's gap, in eV", "methods_and_checks": ["DFT, from structures that the learned potential PET-MAD proposed. Each semilocal functional has its own relaxations, and any other method is a single point on those of r²SCAN+rVV10. The gap counts a defect's level. The nearest checks against measurements follow. The HSE06 gap, against AlScN, AlBN, AlYN and ZnMgO films: 12% off on 13 values (mark 10%); the changes are 39% off; 7 of 8 go the right way. This missed our marks."], "members": [{"member": "n = 0 (Zn48O48)", "r²SCAN+rVV10": 1.21, "r²SCAN": 1.26, "PBEsol": 0.72, "LDA": 0.81, "HSE06": 2.57, "G₀W₀@r²SCAN": 3.09}, {"member": "n = 12 (Zn36Mg12O48)", "r²SCAN+rVV10": 1.77, "r²SCAN": 1.81, "PBEsol": 1.24, "LDA": 1.34, "HSE06": 3.09}, {"member": "n = 24 (Zn24Mg24O48)", "r²SCAN+rVV10": 2.47, "r²SCAN": 2.51, "PBEsol": 1.89, "LDA": 2.01, "HSE06": 3.73}], "agreement": {"margin": 0.03, "all methods": {"on_each_member's_sign": {"agree": 3, "disagree": 0}, "on_each_pair's_order": {"agree": 3, "disagree": 0}}, "r²SCAN against r²SCAN+rVV10": {"on_each_member's_sign": {"agree": 3, "disagree": 0}, "on_each_pair's_order": {"agree": 3, "disagree": 0}, "mean_difference": 0.0433, "mean_absolute_difference_as_percent_of_the_mean_size": 2.4, "mean_absolute_difference_in_changes_between_members_as_percent_of_their_mean_size": 0.8}, "PBEsol against r²SCAN+rVV10": {"on_each_member's_sign": {"agree": 3, "disagree": 0}, "on_each_pair's_order": {"agree": 3, "disagree": 0}, "mean_difference": -0.533, "mean_absolute_difference_as_percent_of_the_mean_size": 29.4, "mean_absolute_difference_in_changes_between_members_as_percent_of_their_mean_size": 7.1}, "LDA against r²SCAN+rVV10": {"on_each_member's_sign": {"agree": 3, "disagree": 0}, "on_each_pair's_order": {"agree": 3, "disagree": 0}, "mean_difference": -0.43, "mean_absolute_difference_as_percent_of_the_mean_size": 23.7, "mean_absolute_difference_in_changes_between_members_as_percent_of_their_mean_size": 4.8}, "HSE06 against r²SCAN+rVV10": {"on_each_member's_sign": {"agree": 3, "disagree": 0}, "on_each_pair's_order": {"agree": 3, "disagree": 0}, "mean_difference": 1.31, "mean_absolute_difference_as_percent_of_the_mean_size": 72.3, "mean_absolute_difference_in_changes_between_members_as_percent_of_their_mean_size": 7.9}}}, {"quantity": "the barrier to uniform reversal by the layered hexagonal structure, in meV per formula unit", "methods_and_checks": ["DFT, from structures that the learned potential PET-MAD proposed. Each semilocal functional has its own relaxations, and any other method is a single point on those of r²SCAN+rVV10. A barrier is its top over the starting state, so it leaves out the larger climb from any lower structure on the way. Barriers have no measured values. The nearest checks against measurements follow, for r²SCAN+rVV10. The steepest slope of a uniform reversal's energy against its polarisation, in stress-free cells, against alloy films' coercive fields: 4.0 times as large on 9 values (mark 50%). This missed our marks. In clamped AlScN it's 6 times. Films switch by nuclei and moving walls. That slope's relative changes, against those of coercive fields: the changes are 39% off; 12 of 14 go the right way. This met our marks."], "members": [{"member": "n = 0 (Zn48O48)", "r²SCAN+rVV10": 107.6, "r²SCAN": 118.8, "PBEsol": 121.7, "LDA": 124.4, "HSE06": 131.2, "RPA@r²SCAN": 106.7}, {"member": "n = 12 (Zn36Mg12O48)", "r²SCAN+rVV10": 62.3, "r²SCAN": 72.1, "PBEsol": 72.8, "LDA": 70.6, "HSE06": 83.2}, {"member": "n = 24 (Zn24Mg24O48)", "r²SCAN+rVV10": 30.9, "r²SCAN": 37.4, "PBEsol": 35.1, "LDA": 31.5, "HSE06": 45.2}], "agreement": {"margin": 2.0, "all methods": {"on_each_member's_sign": {"agree": 3, "disagree": 0}, "on_each_pair's_order": {"agree": 3, "disagree": 0}}, "r²SCAN against r²SCAN+rVV10": {"on_each_member's_sign": {"agree": 3, "disagree": 0}, "on_each_pair's_order": {"agree": 3, "disagree": 0}, "mean_difference": 9.17, "mean_absolute_difference_as_percent_of_the_mean_size": 13.7, "mean_absolute_difference_in_changes_between_members_as_percent_of_their_mean_size": 6.1}, "PBEsol against r²SCAN+rVV10": {"on_each_member's_sign": {"agree": 3, "disagree": 0}, "on_each_pair's_order": {"agree": 3, "disagree": 0}, "mean_difference": 9.6, "mean_absolute_difference_as_percent_of_the_mean_size": 14.3, "mean_absolute_difference_in_changes_between_members_as_percent_of_their_mean_size": 12.9}, "LDA against r²SCAN+rVV10": {"on_each_member's_sign": {"agree": 3, "disagree": 0}, "on_each_pair's_order": {"agree": 3, "disagree": 0}, "mean_difference": 8.57, "mean_absolute_difference_as_percent_of_the_mean_size": 12.8, "mean_absolute_difference_in_changes_between_members_as_percent_of_their_mean_size": 21.1}, "HSE06 against r²SCAN+rVV10": {"on_each_member's_sign": {"agree": 3, "disagree": 0}, "on_each_pair's_order": {"agree": 3, "disagree": 0}, "mean_difference": 19.6, "mean_absolute_difference_as_percent_of_the_mean_size": 29.3, "mean_absolute_difference_in_changes_between_members_as_percent_of_their_mean_size": 12.1}}}, {"quantity": "the barrier on the lowest free path found, in meV per formula unit", "methods_and_checks": ["DFT, from structures that the learned potential PET-MAD proposed. Each semilocal functional has its own relaxations, and any other method is a single point on those of r²SCAN+rVV10. A barrier is its top over the starting state, so it leaves out the larger climb from any lower structure on the way. On a free path the rows of atoms needn't reverse in step, so its barrier depends on the cell's size. The main method is r²SCAN+rVV10. The other methods have only the saddle that is highest in the main one. Barriers have no measured values. The nearest checks against measurements follow, for r²SCAN+rVV10. The steepest slope of a uniform reversal's energy against its polarisation, in stress-free cells, against alloy films' coercive fields: 4.0 times as large on 9 values (mark 50%). This missed our marks. In clamped AlScN it's 6 times. Films switch by nuclei and moving walls. That slope's relative changes, against those of coercive fields: the changes are 39% off; 12 of 14 go the right way. This met our marks."], "members": [{"member": "n = 0 (Zn48O48)", "r²SCAN+rVV10": 66.9, "r²SCAN": 61.9, "PBEsol": 59.8, "LDA": 67.2, "HSE06": 55.7}, {"member": "n = 12 (Zn36Mg12O48)", "r²SCAN+rVV10": 60.2, "r²SCAN": 55.7, "PBEsol": 53.8, "LDA": 60.3, "HSE06": 50.3}, {"member": "n = 24 (Zn24Mg24O48)", "note": "Its rows are in step at its top.", "r²SCAN+rVV10": 30.8, "r²SCAN": 37.4, "PBEsol": 35.1, "LDA": 31.4, "HSE06": 45.1}], "agreement": {"margin": 2.0, "all methods": {"on_each_member's_sign": {"agree": 3, "disagree": 0}, "on_each_pair's_order": {"agree": 3, "disagree": 0}}, "r²SCAN against r²SCAN+rVV10": {"on_each_member's_sign": {"agree": 3, "disagree": 0}, "on_each_pair's_order": {"agree": 3, "disagree": 0}, "mean_difference": -0.967, "mean_absolute_difference_as_percent_of_the_mean_size": 10.2, "mean_absolute_difference_in_changes_between_members_as_percent_of_their_mean_size": 32.1}, "PBEsol against r²SCAN+rVV10": {"on_each_member's_sign": {"agree": 3, "disagree": 0}, "on_each_pair's_order": {"agree": 3, "disagree": 0}, "mean_difference": -3.07, "mean_absolute_difference_as_percent_of_the_mean_size": 11.3, "mean_absolute_difference_in_changes_between_members_as_percent_of_their_mean_size": 31.6}, "LDA against r²SCAN+rVV10": {"on_each_member's_sign": {"agree": 3, "disagree": 0}, "on_each_pair's_order": {"agree": 3, "disagree": 0}, "mean_difference": 0.333, "mean_absolute_difference_as_percent_of_the_mean_size": 0.6, "mean_absolute_difference_in_changes_between_members_as_percent_of_their_mean_size": 1.4}, "HSE06 against r²SCAN+rVV10": {"on_each_member's_sign": {"agree": 3, "disagree": 0}, "on_each_pair's_order": {"agree": 3, "disagree": 0}, "mean_difference": -2.27, "mean_absolute_difference_as_percent_of_the_mean_size": 22.4, "mean_absolute_difference_in_changes_between_members_as_percent_of_their_mean_size": 70.6}}}, {"quantity": "the polarisation that reverses by the layered hexagonal structure, in μC/cm²", "methods_and_checks": ["DFT, from structures that the learned potential PET-MAD proposed. Each semilocal functional has its own relaxations, and any other method is a single point on those of r²SCAN+rVV10. The nearest checks against measurements follow, for r²SCAN+rVV10. The polarisation, against the remanent one of AlScN, AlBN, AlYN, AlGdN, GaScN and ZnMgO films: 7% off on 15 values (mark 10%); the changes are 37% off; 6 of 6 go the right way. This met our marks."], "members": [{"member": "n = 0 (Zn48O48)", "r²SCAN+rVV10": 85.4, "r²SCAN": 84.9, "PBEsol": 85.6, "LDA": 88.3}, {"member": "n = 12 (Zn36Mg12O48)", "r²SCAN+rVV10": 83.3, "r²SCAN": 82.9, "PBEsol": 83.4, "LDA": 85.8}, {"member": "n = 24 (Zn24Mg24O48)", "r²SCAN+rVV10": 80.6, "r²SCAN": 80.5, "PBEsol": 80.6, "LDA": 82.6}], "agreement": {"margin": 0.3, "all methods": {"on_each_member's_sign": {"agree": 3, "disagree": 0}, "on_each_pair's_order": {"agree": 3, "disagree": 0}}, "r²SCAN against r²SCAN+rVV10": {"on_each_member's_sign": {"agree": 3, "disagree": 0}, "on_each_pair's_order": {"agree": 3, "disagree": 0}, "mean_difference": -0.333, "mean_absolute_difference_as_percent_of_the_mean_size": 0.4, "mean_absolute_difference_in_changes_between_members_as_percent_of_their_mean_size": 8.3}, "PBEsol against r²SCAN+rVV10": {"on_each_member's_sign": {"agree": 3, "disagree": 0}, "on_each_pair's_order": {"agree": 3, "disagree": 0}, "mean_difference": 0.1, "mean_absolute_difference_as_percent_of_the_mean_size": 0.1, "mean_absolute_difference_in_changes_between_members_as_percent_of_their_mean_size": 4.2}, "LDA against r²SCAN+rVV10": {"on_each_member's_sign": {"agree": 3, "disagree": 0}, "on_each_pair's_order": {"agree": 3, "disagree": 0}, "mean_difference": 2.47, "mean_absolute_difference_as_percent_of_the_mean_size": 3.0, "mean_absolute_difference_in_changes_between_members_as_percent_of_their_mean_size": 18.7}}}]}